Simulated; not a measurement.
{"material": "amorphous SiO₂/largely crystalline HfO₂ with an oxide layer of 75% Be and 25% Sr", "family": "dipole layers between amorphous silica and largely crystalline hafnia", "design": {"dopant": "Be", "codopant": "Sr", "share": 25}, "added_cations_1e14_per_cm2": {"Be": 5.44, "Sr": 1.81}, "method": "Learned potentials made this structure. NEP89 quenched the two films, and PET-MAD relaxed them, and then, with every mass set to 25 u, melted the middle of the stack at 5000 K, held it at 3200 K for 4.5 ps, cooled it to 1400 K in 9 ps and then to 100 K, and relaxed it. r²SCAN at 500 eV (PAW, Γ point, dipole correction) then relaxed it for up to 12 steps, towards 0.12 eV/Å. Atoms tagged 0 stayed where the potentials put them, and those tagged 2 moved as one body. The undoped stacks' and crystalline oxides' values were calculated beforehand in the DFT code, with the same PAW files. A threshold shift is the vacuum step of a blank, which is the same stack with a layer of HfO₂, less this stack's.", "check_against_measurements": "This method missed its check: for six elements, differences between mean shifts were 0.32 V off, where 0.25 was allowed and predicting no change gives 0.44. That supports a large change's direction, and not its size. The other quantities are unchecked. No measured shift was compared for Be. Measured with Sr alone, in other stacks: the most negative of five caps of unknown dose (Kirsch et al., Applied Physics Letters, 2008), whose shifts were 0.25 to 0.6 V in size (Sivasubramani et al., VLSI Symposium 2007).", "limits": "There is no silicon channel, gate metal or fixed charge, and the layer was put at the interface by hand. The potentials have no explicit long-range electrostatics. PET-MAD's energies favour large dipoles more than r²SCAN's do, so it probably exaggerates differences between layers. The slab's free faces can set its gap. The melt's height is fixed by an assumed volume for each oxide, which the added thickness mostly repeats.", "note": "This is one small glass. Its step scatters from glass to glass by 0.6 to 1.2 V, depending on the layer, so only the mean of many is a prediction. A state's shares are as the DFT code divides it among the atoms, and another division would give other shares.", "zero_of_the_shifts": "The blank only adds HfO₂ to HfO₂, which should shift nothing, yet its vacuum step lies 0.26 ± 0.05 V from that of the stack with no layer, for an unknown cause. So the zero of these shifts is unsure by about that much, and those from the blank were mostly more negative than the measured ones.", "threshold_shift_of_all_cells_V": {"mean": -0.321, "standard_error": 0.072, "cells": 128, "mean_from_the_stack_with_no_layer": -0.056}, "r2SCAN": {"vacuum_step_hafnia_less_silica_eV": -0.717, "slab_gap_eV": 4.572, "highest_filled_state_shares": {"Si": 0.0, "O": 0.95, "Hf": 0.04, "Be": 0.0, "Sr": 0.0}, "lowest_empty_state_shares": {"Si": 0.0, "O": 0.41, "Hf": 0.59, "Be": 0.0, "Sr": 0.0}, "threshold_shift_V": -0.889, "largest_force_left_eV_per_angstrom": 0.089, "dopants": {"Be": {"effective_coordination_number": 3.11, "oxygen_bond_angstrom": 1.583, "share_of_its_oxygens_on_Si": 0.47, "share_of_its_oxygens_on_Hf": 0.6}, "Sr": {"effective_coordination_number": 5.49, "oxygen_bond_angstrom": 2.621, "share_of_its_oxygens_on_Si": 0.45, "share_of_its_oxygens_on_Hf": 0.55}}, "Si_O_Si_bridges": 43, "oxygens_on_one_Si": 11, "O_O_bonds": 0}, "structure_from_the_learned_potentials": {"cell_angstrom": [10.5, 10.5, 28.0], "elements": "Si Si O O Si O O Si O Si Si Si O O O O Si Si O O O O Si O O O O O Si O Si O O O O O Si O Si O Si O O O O O O O O O Si O Si Si Si Si O Si O O O O O Si Si O O O O O O Si O Hf O Hf O O O O O O O O O Hf O Hf Hf O O O O O O Hf Hf O Hf Hf O O O O O O Hf Hf O Hf Hf Hf O O Hf O Hf O O Hf O Hf O O Hf Hf O Hf O O O O O O Hf O O O O Hf O Hf O O Be Sr Be Be O Be Be O O Sr O O O Be O O", "tags": "0110000100011010001011010101101001010110101110000001011100011110110101012221211111212112122112121111211222211121222122222222121122211122112211111111111111111111", "positions_angstrom": [[4.136, 7.156, 6.352], [4.086, 0.077, 12.344], [6.531, 2.873, 12.738], [8.192, 3.64, 8.67], [0.783, 10.255, 6.004], [3.46, 0.611, 9.036], [5.888, 6.121, 8.57], [4.169, 5.927, 12.484], [10.328, 5.417, 7.948], [1.398, 2.364, 6.497], [1.23, 7.497, 5.923], [9.489, 5.505, 15.916], [4.114, 9.891, 13.78], [1.045, 3.868, 6.073], [2.536, 3.983, 10.447], [9.166, 0.664, 8.869], [3.33, 0.616, 7.428], [4.938, 7.411, 8.967], [7.426, 7.17, 18.671], [4.761, 0.127, 6.889], [5.592, 0.537, 11.898], [8.532, 4.484, 13.601], [5.347, 4.935, 7.548], [3.193, 9.569, 11.278], [4.253, 4.158, 8.457], [9.328, 6.604, 12.164], [7.31, 9.97, 7.105], [1.254, 6.241, 9.913], [9.022, 7.912, 11.156], [4.71, 5.647, 6.232], [8.532, 3.107, 10.131], [0.608, 2.029, 7.878], [0.932, 1.259, 5.368], [1.1, 0.493, 10.067], [3.703, 7.352, 7.91], [4.708, 4.86, 11.391], [5.804, 9.42, 7.173], [5.043, 2.631, 10.416], [9.324, 5.022, 12.242], [8.168, 1.87, 6.723], [0.041, 1.411, 9.264], [9.794, 10.191, 6.6], [3.108, 1.324, 11.767], [7.518, 1.928, 10.585], [2.574, 6.136, 12.097], [0.265, 6.257, 5.479], [1.03, 7.616, 7.552], [5.348, 8.243, 6.105], [2.071, 10.156, 7.022], [5.714, 8.797, 8.677], [7.937, 3.423, 7.096], [10.067, 2.597, 10.245], [8.584, 0.428, 7.347], [2.661, 0.42, 10.436], [4.148, 3.94, 10.12], [1.635, 5.195, 11.076], [6.418, 3.913, 6.92], [10.377, 4.962, 6.386], [2.784, 7.264, 5.495], [4.737, 7.386, 10.533], [7.422, 8.044, 11.139], [8.413, 4.393, 11.077], [8.309, 1.982, 14.607], [0.256, 6.779, 8.717], [6.148, 1.998, 11.426], [5.663, 8.054, 15.229], [2.973, 2.084, 6.799], [9.609, 7.554, 9.593], [0.846, 8.879, 5.152], [9.716, 6.972, 15.292], [8.918, 4.305, 6.142], [7.476, 3.286, 13.989], [3.6, 0.348, 22.784], [10.22, 7.345, 21.32], [6.086, 2.096, 21.02], [8.765, 5.623, 18.748], [6.084, 5.595, 21.027], [4.694, 7.368, 19.102], [7.276, 9.142, 17.174], [4.769, 3.905, 19.092], [5.152, 5.643, 17.151], [9.882, 9.008, 11.947], [0.835, 9.094, 21.028], [10.378, 5.772, 17.403], [0.833, 5.596, 21.033], [0.966, 7.557, 16.834], [10.38, 0.454, 15.418], [2.307, 2.096, 22.412], [6.001, 0.333, 17.625], [8.849, 3.844, 22.788], [8.81, 2.101, 20.824], [9.869, 7.369, 19.277], [7.288, 1.932, 17.082], [3.563, 2.103, 20.828], [9.972, 0.354, 19.058], [10.22, 3.846, 21.317], [3.325, 2.105, 18.704], [2.498, 5.14, 16.666], [0.871, 3.783, 17.361], [8.604, 2.084, 18.718], [6.085, 9.095, 21.025], [1.938, 2.075, 17.113], [10.018, 3.806, 19.099], [3.561, 9.094, 20.831], [3.598, 3.845, 22.786], [8.807, 5.595, 20.832], [2.306, 5.594, 22.417], [3.227, 9.134, 18.695], [9.982, 8.994, 17.174], [8.654, 9.015, 18.726], [2.306, 9.094, 22.415], [0.706, 0.363, 17.338], [8.849, 0.348, 22.778], [8.847, 7.345, 22.79], [7.555, 9.094, 22.413], [2.235, 7.251, 18.44], [10.223, 0.346, 21.311], [6.408, 3.844, 22.838], [3.558, 5.595, 20.83], [7.557, 2.096, 22.408], [3.598, 7.345, 22.785], [4.973, 0.346, 21.314], [6.41, 0.347, 22.838], [1.158, 3.844, 22.844], [3.484, 5.543, 18.557], [7.555, 5.594, 22.415], [6.427, 3.413, 15.228], [6.085, 3.786, 17.345], [1.16, 0.346, 22.838], [1.157, 7.348, 22.848], [6.407, 7.346, 22.84], [9.875, 2.189, 17.099], [6.157, 0.31, 15.414], [2.184, 0.374, 18.955], [4.969, 3.845, 21.313], [8.809, 9.092, 20.83], [4.815, 2.121, 17.306], [4.676, 9.219, 17.288], [0.835, 2.097, 21.025], [4.97, 7.343, 21.314], [4.685, 0.36, 19.213], [5.895, 7.563, 17.383], [7.464, 3.869, 18.812], [1.993, 9.328, 16.983], [5.136, 7.017, 14.284], [8.62, 9.212, 14.991], [9.621, 1.766, 15.545], [6.02, 7.589, 11.392], [4.029, 5.806, 14.185], [2.808, 5.922, 15.323], [5.229, 9.64, 14.902], [1.969, 7.198, 15.157], [5.398, 7.012, 12.756], [1.429, 8.329, 12.975], [2.242, 3.922, 18.911], [10.375, 4.209, 15.524], [7.462, 0.342, 19.042], [6.93, 1.687, 15.534], [0.41, 4.635, 12.0], [8.046, 5.264, 16.668]]}, "structure_after_r2SCAN": {"cell_angstrom": [10.5, 10.5, 28.0], "elements": "Si Si O O Si O O Si O Si Si Si O O O O Si Si O O O O Si O O O O O Si O Si O O O O O Si O Si O Si O O O O O O O O O Si O Si Si Si Si O Si O O O O O Si Si O O O O O O Si O Hf O Hf O O O O O O O O O Hf O Hf Hf O O O O O O Hf Hf O Hf Hf O O O O O O Hf Hf O Hf Hf Hf O O Hf O Hf O O Hf O Hf O O Hf Hf O Hf O O O O O O Hf O O O O Hf O Hf O O Be Sr Be Be O Be Be O O Sr O O O Be O O", "tags": "0110000100011010001011010101101001010110101110000001011100011110110101012221211111212112122112121111211222211121222122222222121122211122112211111111111111111111", "positions_angstrom": [[4.136, 7.156, 6.352], [4.108, 0.14, 12.341], [6.516, 3.118, 12.487], [8.192, 3.64, 8.67], [0.783, 10.255, 6.004], [3.46, 0.611, 9.036], [5.888, 6.121, 8.57], [4.372, 6.173, 12.121], [10.328, 5.417, 7.948], [1.398, 2.364, 6.497], [1.23, 7.497, 5.923], [9.662, 5.84, 15.404], [4.132, 9.98, 13.768], [1.045, 3.868, 6.073], [2.549, 3.965, 10.421], [9.166, 0.664, 8.869], [3.33, 0.616, 7.428], [4.938, 7.411, 8.967], [7.646, 7.478, 18.226], [4.761, 0.127, 6.889], [5.618, 0.611, 11.885], [8.502, 4.861, 13.406], [5.347, 4.935, 7.548], [3.244, 9.597, 11.262], [4.253, 4.158, 8.457], [9.451, 6.773, 11.869], [7.31, 9.97, 7.105], [1.254, 6.252, 9.876], [9.059, 8.117, 10.973], [4.71, 5.647, 6.232], [8.584, 3.112, 10.115], [0.608, 2.029, 7.878], [0.932, 1.259, 5.368], [1.109, 0.454, 10.049], [3.703, 7.352, 7.91], [4.793, 4.901, 11.2], [5.804, 9.42, 7.173], [5.032, 2.583, 10.309], [9.407, 5.205, 12.074], [8.168, 1.87, 6.723], [0.053, 1.389, 9.262], [9.794, 10.191, 6.6], [3.109, 1.358, 11.74], [7.566, 1.932, 10.556], [2.704, 6.225, 11.893], [0.265, 6.257, 5.479], [1.03, 7.616, 7.552], [5.348, 8.243, 6.105], [2.071, 10.156, 7.022], [5.714, 8.797, 8.677], [7.937, 3.423, 7.096], [10.111, 2.589, 10.238], [8.584, 0.428, 7.347], [2.67, 0.43, 10.437], [4.154, 3.91, 10.081], [1.718, 5.228, 11.029], [6.418, 3.913, 6.92], [10.377, 4.962, 6.386], [2.784, 7.264, 5.495], [4.743, 7.391, 10.572], [7.478, 8.249, 10.831], [8.517, 4.461, 10.97], [8.381, 2.309, 14.204], [0.256, 6.779, 8.717], [6.161, 2.045, 11.336], [5.974, 8.213, 14.868], [2.973, 2.084, 6.799], [9.679, 7.729, 9.459], [0.846, 8.879, 5.152], [9.867, 7.31, 14.768], [8.918, 4.305, 6.142], [7.492, 3.604, 13.68], [3.799, 0.682, 22.275], [10.419, 7.68, 20.811], [6.285, 2.43, 20.511], [8.967, 5.933, 18.244], [6.283, 5.93, 20.518], [4.885, 7.774, 18.595], [7.43, 9.464, 16.772], [4.932, 4.225, 18.632], [5.334, 5.95, 16.723], [9.783, 9.232, 11.855], [1.034, 9.428, 20.519], [10.563, 6.072, 16.89], [1.032, 5.931, 20.524], [1.057, 7.911, 16.494], [10.505, 0.78, 14.897], [2.506, 2.431, 21.903], [6.202, 0.65, 17.196], [9.048, 4.179, 22.28], [9.008, 2.436, 20.316], [10.125, 7.718, 18.72], [7.452, 2.248, 16.652], [3.761, 2.437, 20.319], [10.173, 0.703, 18.543], [10.419, 4.18, 20.808], [3.463, 2.422, 18.218], [2.728, 5.35, 16.229], [1.058, 4.099, 16.838], [8.804, 2.422, 18.23], [6.284, 9.429, 20.516], [2.108, 2.39, 16.6], [10.215, 4.127, 18.592], [3.76, 9.428, 20.322], [3.797, 4.18, 22.278], [9.006, 5.929, 20.323], [2.505, 5.929, 21.908], [3.427, 9.477, 18.163], [10.106, 9.369, 16.649], [8.844, 9.36, 18.24], [2.505, 9.428, 21.906], [0.867, 0.703, 16.8], [9.048, 0.683, 22.27], [9.046, 7.68, 22.281], [7.754, 9.428, 21.904], [2.433, 7.569, 17.98], [10.422, 0.68, 20.803], [6.606, 4.179, 22.329], [3.756, 5.929, 20.321], [7.756, 2.431, 21.9], [3.796, 7.679, 22.276], [5.172, 0.681, 20.805], [6.609, 0.682, 22.329], [1.356, 4.178, 22.335], [3.641, 5.846, 18.084], [7.754, 5.929, 21.906], [6.452, 3.718, 14.892], [6.228, 4.09, 16.945], [1.359, 0.681, 22.329], [1.356, 7.682, 22.339], [6.606, 7.68, 22.332], [10.032, 2.537, 16.574], [6.319, 0.575, 15.033], [2.358, 0.698, 18.452], [5.168, 4.18, 20.804], [9.008, 9.426, 20.321], [4.978, 2.419, 16.881], [4.834, 9.565, 16.622], [1.034, 2.432, 20.516], [5.169, 7.678, 20.805], [4.852, 0.603, 18.711], [6.117, 7.842, 16.95], [7.661, 4.206, 18.349], [2.139, 9.65, 16.519], [5.441, 7.11, 14.005], [8.666, 9.559, 14.422], [9.742, 2.076, 15.054], [6.204, 7.675, 11.256], [4.172, 6.143, 13.852], [2.982, 6.206, 14.945], [5.26, 9.794, 14.903], [2.084, 7.437, 14.864], [5.856, 6.913, 12.529], [1.34, 8.305, 12.774], [2.399, 4.226, 18.44], [10.575, 4.564, 14.994], [7.662, 0.682, 18.606], [7.048, 1.94, 15.141], [0.477, 4.747, 11.965], [8.235, 5.61, 16.194]]}, "run_times": ["melt and quench of 2 cells with the learned potential PET-MAD, 64 runs (160 atoms): 2,404 to 5,234 s each on 4 vCPUs (AMD EPYC, Intel Xeon).", "r²SCAN relaxation, 128 runs (160 atoms): 104 to 851 s each on 16 vCPUs (AMD EPYC, Intel Xeon).", "HSE06 single point, 4 runs (160 atoms): 372 to 573 s each on 16 vCPUs (AMD EPYC, Intel Xeon)."]}